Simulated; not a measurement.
{"formula": "Ba2TbInSe5", "space_group": "Cmc2_1", "property": "orbital make-up of the electronic states", "method": {"name": "r²SCAN+rVV10, with Löwdin's projections of the states", "program": "our DFT code", "known_error": "In our tests on 61 crystals, our DFT code and VASP agreed within 0.05 eV on a centre and 1 point on a share nine times in ten, but another choice of orbitals often changes a share by 10 to 60% of itself, and typically moves a centre by 0.1 eV, or by 0.3 for an early metal's d and 0.7 for a metal's p."}, "notes": ["Our DFT code projects the states on free atoms' orbitals, made orthogonal by Löwdin's method, and our own script averages over energy, so counts and shares are approximate.", "A shell's centre is the mean energy of the middle 80% of its filled states, over all its element's atoms, and its marks are the means around their 10% and 90% points. Its count includes its share of the bonds, so a formally empty shell has one too.", "Energies are from the valence-band top, and states are counted down to −17 eV. A shell may have gaps between its marks, so its centre is a mean and needn't be a level. Weight in a distant band can pull a mark far out, and the centre too.", "The shares of the highest filled and the lowest empty state are means over any states that are degenerate with them. Those within 0.3 eV can differ, since a flatter band nearby can outweigh that state.", "The rest of the states lies in shells that aren't named, such as most elements' outer s, or in no orbital, as between the atoms. Most metals' empty p shells aren't projected on, so their neighbours' counts and shares take in part of that weight.", "The empty d shell of Ba is projected on for the shares, and not for the counts.", "The d shells of Ba and Tb are wide enough to take in part of the neighbours' states, so their weight in the filled states can be too high.", "These states are calculated without spin–orbit coupling, which would split Ba 5p, In 5p and Se 4p.", "The remaining notes are on the crystal's structure and ground state.", "Tb is calculated as trivalent, with its 4f electrons held in the core, so their moment and levels are left out. Its PAW file is pslibrary's, regenerated with an added f projector that was set by agreement with VASP.", "The gap in r²SCAN+rVV10 is typically 20 to 30% too narrow, by our tests."], "structure": {"cell": {"a": 4.272, "b": 18.821, "c": 13.315}, "sites": [["Ba", "4a", 0, 0.1171, 0], ["Ba", "4a", 0, 0.1323, 0.3682], ["Tb", "4a", 0, 0.2109, 0.6644], ["In", "4a", 0, 0.4481, 0.2446], ["Se", "4a", 0, 0.0497, 0.6312], ["Se", "4a", 0, 0.291, 0.0239], ["Se", "4a", 0, 0.313, 0.3135], ["Se", "4a", 0, 0.357, 0.6815], ["Se", "4a", 0, 0.4949, 0.9162]], "relaxed_in": "r²SCAN+rVV10", "starting_structure": "a calculated one from the Open Quantum Materials Database"}, "values": {"filled_shells": {"Ba 5p": {"electrons_per_atom": 6.0, "centre_eV": -12.17, "lower_mark_eV": -12.8, "upper_mark_eV": -11.1}, "Tb 5d": {"electrons_per_atom": 1.8, "centre_eV": null, "lower_mark_eV": null, "upper_mark_eV": -0.9}, "In 5s": {"electrons_per_atom": 1.0, "centre_eV": -5.91, "lower_mark_eV": -12.5, "upper_mark_eV": -3.8}, "In 5p": {"electrons_per_atom": 1.6, "centre_eV": null, "lower_mark_eV": null, "upper_mark_eV": -1.6}, "Se 4p": {"electrons_per_atom": 4.9, "centre_eV": -1.59, "lower_mark_eV": -3.4, "upper_mark_eV": -0.5}}, "shares_within_0.3_eV_of_the_valence_band_top_percent": {"Se 4p": 92, "Ba 5d": 3, "Tb 5d": 2, "In 5p": 1, "the rest": 2}, "shares_within_0.3_eV_of_the_conduction_band_bottom_percent": {"In 5s": 38, "Se 4p": 28, "In 5p": 9, "Ba 5d": 7, "Tb 5d": 3, "the rest": 16}, "shares_of_the_highest_filled_state_percent": {"Se 4p": 95, "Ba 5d": 1, "Tb 5d": 1, "In 5p": 1, "the rest": 2}, "shares_of_the_lowest_empty_state_percent": {"In 5s": 39, "Se 4p": 24, "In 5p": 8, "Ba 5d": 7, "Tb 5d": 2, "the rest": 20}}, "ground_state": {"method": "r²SCAN+rVV10", "program": "our DFT code", "energy_above_hull_meV_per_atom": 0, "magnetic_order_without_4f_moments": "none"}, "notes_on_the_results": {"notes": ["Part of Tb 5d lies far down, among the s bands, which pull its lower mark down to −11.0 eV, and can pull its centre too, which comes out at −2.71 eV, so neither is given as a value.", "Part of In 5p lies far down, among the s bands, which pull its lower mark down to −12.6 eV, and can pull its centre too, which comes out at −5.15 eV, so neither is given as a value.", "The highest energy at which Ba 5p holds most of the states is −11.94 eV, with no empty range between that and the next filled states."]}, "run_times": {"this_property": ["Our DFT code, r²SCAN+rVV10 single point with density of states, 2 runs (18 atoms, 108 k-points, 845-point k-mesh for the density of states): 3.6 to 4.4 min each on 16 vCPUs (AMD EPYC).", "Of these, the runs added for the analysis of the shells (methods run: r²SCAN+rVV10) used 71 vCPU-minutes.", "Of these, the runs added for the analysis of the band edges (methods run: r²SCAN+rVV10) used 57 vCPU-minutes.", "A calculation may also rest on runs that weren't added for it."]}}